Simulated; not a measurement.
{"formula": "Y10Bi3Sb3", "space_group": "P-62m", "property": "orbital make-up of the electronic states", "method": {"name": "r²SCAN+rVV10, with Löwdin's projections of the states", "program": "our DFT code", "known_error": "In our tests on 61 crystals, our DFT code and VASP agreed within 0.05 eV on a centre and 1 point on a share nine times in ten, but another choice of orbitals often changes a share by 10 to 60% of itself, and typically moves a centre by 0.1 eV, or by 0.3 for an early metal's d and 0.7 for a metal's p."}, "notes": ["Our DFT code projects the states on free atoms' orbitals, made orthogonal by Löwdin's method, and our own script averages over energy, so counts and shares are approximate.", "A shell's centre is the mean energy of the middle 80% of its filled states, over all its element's atoms, and its marks are the means around their 10% and 90% points. Its count includes its share of the bonds, so a formally empty shell has one too.", "Energies are from the Fermi level, and states are counted down to −17 eV. A shell may have gaps between its marks, so its centre is a mean and needn't be a level. Weight in a distant band can pull a mark far out, and the centre too.", "Densities of states are of both spins, and are converged to about 5%, except beside narrow peaks and in dips. Those at the Fermi level are averaged over about 0.1 eV, so beside a steep edge they take in its tail.", "The rest of the states lies in shells that aren't named, such as most elements' outer s, or in no orbital, as between the atoms. Most metals' empty p shells aren't projected on, so their neighbours' counts and shares take in part of that weight.", "The d shell of Y is wide enough to take in part of the neighbours' states, so its weight in the filled states and at the Fermi level can be too high.", "These states are calculated without spin–orbit coupling, which would split Bi 6p and Sb 5p."], "caution": "The crystal's structure or ground state is in some doubt; see the notes after the results.", "structure": {"cell": {"a": 9.037, "c": 6.338}, "sites": [["Y", "3f", 0.2468, 0, 0], ["Y", "3g", 0.7521, 0, 0.5], ["Y", "4h", "1/3", "2/3", 0.2539], ["Bi", "3f", 0.6112, 0, 0], ["Sb", "3g", 0.3863, 0, 0.5]], "relaxed_in": "r²SCAN+rVV10", "starting_structure": "a calculated one from the Alexandria database"}, "values": {"filled_shells": {"Y 4d": {"electrons_per_atom": 2.2, "centre_eV": -1.94, "lower_mark_eV": null, "upper_mark_eV": -0.3}, "Bi 6s": {"electrons_per_atom": 1.6, "centre_eV": -11.69, "lower_mark_eV": -11.9, "upper_mark_eV": -10.4}, "Bi 6p": {"electrons_per_atom": 3.7, "centre_eV": -3.22, "lower_mark_eV": -4.7, "upper_mark_eV": -2.0}, "Sb 5s": {"electrons_per_atom": 1.5, "centre_eV": -9.98, "lower_mark_eV": -10.2, "upper_mark_eV": -8.9}, "Sb 5p": {"electrons_per_atom": 3.7, "centre_eV": -3.28, "lower_mark_eV": -4.6, "upper_mark_eV": -2.0}}, "states_at_the_fermi_level_per_eV_per_atom": 0.59, "mean_states_per_eV_per_atom_in_ranges_from_the_fermi_level": {"−1.5 to 0 eV": 0.51, "−0.3 to 0 eV": 0.6, "0 to 0.3 eV": 0.61, "0 to 1.5 eV": 0.79}, "shares_at_the_fermi_level_percent": {"Y 4d": 88, "Bi 6p": 2, "Sb 5p": 2, "the rest": 7}, "states_at_the_fermi_level_per_eV_per_atom_of_its_element": {"Y 4d": 0.83, "Bi 6s": 0.006, "Bi 6p": 0.071, "Sb 5s": 0.006, "Sb 5p": 0.066}}, "ground_state": {"method": "r²SCAN+rVV10", "program": "our DFT code", "energy_above_hull_meV_per_atom": 3, "magnetic_order": "ferromagnetic", "kind_of_order_is_decided_in_this_method": false}, "notes_on_the_results": {"notes": ["Part of Y 4d lies far down, among the s bands, which pull its lower mark down to −6.3 eV, so that isn't given as a value.", "Within 1.5 eV of the Fermi level the density of states, per eV and atom and averaged over about 0.1 eV, is highest (1.17) at +0.95 eV. Within 1.5 eV of the Fermi level it is lowest (0.054) at −1.40 eV.", "The remaining notes are on the crystal's structure and ground state.", "The magnetic order is undecided, since the lowest states are too close to rank with confidence. DFT often gives a metal weak moments that the real one lacks, so this one's may not be real."]}, "run_times": {"this_property": ["Our DFT code, r²SCAN+rVV10 single point with density of states, 2 runs (16 atoms, 891-point k-mesh for the density of states, spin-polarised): 2.3 min (150 k-points) and 3.6 min (441 k-points) on 16 vCPUs (AMD EPYC)."]}}